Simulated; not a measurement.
{"formula": "Hf4Ti2C3P3", "space_group": "C2/c", "property": "orbital make-up of the electronic states", "method": {"name": "r²SCAN, with Löwdin's projections of the states", "program": "our DFT code", "known_error": "In our tests on 61 crystals, our DFT code and VASP agreed within 0.05 eV on a centre and 1 point on a share nine times in ten, but another choice of orbitals often changes a share by 10 to 60% of itself, and typically moves a centre by 0.1 eV, or by 0.3 for an early metal's d and 0.7 for a metal's p."}, "notes": ["Our DFT code projects the states on free atoms' orbitals, made orthogonal by Löwdin's method, and our own script averages over energy, so counts and shares are approximate.", "A shell's centre is the mean energy of the middle 80% of its filled states, over all its element's atoms, and its marks are the means around their 10% and 90% points. Its count includes its share of the bonds, so a formally empty shell has one too.", "Energies are from the Fermi level, and states are counted down to −17 eV. A shell may have gaps between its marks, so its centre is a mean and needn't be a level. Weight in a distant band can pull a mark far out, and the centre too.", "Densities of states are of both spins, and are converged to about 5%, except beside narrow peaks and in dips. Those at the Fermi level are averaged over about 0.1 eV, so beside a steep edge they take in its tail.", "The rest of the states lies in shells that aren't named, such as most elements' outer s, or in no orbital, as between the atoms. Most metals' empty p shells aren't projected on, so their neighbours' counts and shares take in part of that weight.", "These states are calculated without spin–orbit coupling, which would split Hf 5d."], "values": {"filled_shells": {"Hf 5d": {"electrons_per_atom": 2.9, "centre_eV": null, "lower_mark_eV": null, "upper_mark_eV": -0.8}, "Ti 3d": {"electrons_per_atom": 2.8, "centre_eV": -2.64, "lower_mark_eV": null, "upper_mark_eV": -0.4}, "C 2p": {"electrons_per_atom": 3.4, "centre_eV": -3.31, "lower_mark_eV": -5.2, "upper_mark_eV": -2.2}, "P 3p": {"electrons_per_atom": 3.8, "centre_eV": -3.35, "lower_mark_eV": -5.5, "upper_mark_eV": -1.1}}, "states_at_the_fermi_level_per_eV_per_atom": 0.46, "mean_states_per_eV_per_atom_in_ranges_from_the_fermi_level": {"−1.5 to 0 eV": 0.31, "−0.3 to 0 eV": 0.39, "0 to 0.3 eV": 0.46, "0 to 1.5 eV": 0.32}, "shares_at_the_fermi_level_percent": {"Hf 5d": 42, "Ti 3d": 38, "P 3p": 10, "C 2p": 5, "the rest": 5}, "states_at_the_fermi_level_per_eV_per_atom_of_its_element": {"Hf 5d": 0.58, "Ti 3d": 1.06, "C 2p": 0.096, "P 3p": 0.18}}, "structure": {"cell": {"a": 10.061, "b": 5.806, "c": 12.258, "beta": 105.85}, "sites": [["Hf", "8f", 0.1185, 0.0841, 0.1056], ["Hf", "8f", 0.2152, 0.0827, 0.3944], ["Ti", "8f", 0.0491, 0.4174, 0.9001], ["C", "4c", 0.25, 0.25, 0], ["C", "8f", 0.0818, 0.2546, 0.5], ["P", "4e", 0, 0.8996, 0.25], ["P", "8f", 0.1581, 0.425, 0.2497]], "relaxed_in": "r²SCAN", "starting_structure": "a calculated one from the Open Quantum Materials Database"}, "ground_state": {"method": "r²SCAN", "program": "our DFT code", "energy_above_hull_meV_per_atom": 51, "magnetic_order": "none"}, "notes_on_the_results": {"notes": ["Part of Hf 5d lies far down, among the s bands, which pull its lower mark down to −10.0 eV, and can pull its centre too, which comes out at −3.75 eV, so neither is given as a value.", "Part of Ti 3d lies far down, among the s bands, which pull its lower mark down to −7.0 eV, so that isn't given as a value.", "Within 1.5 eV of the Fermi level the density of states, per eV and atom and averaged over about 0.1 eV, is highest (0.50) at +0.05 eV. It stays above half of that from −0.93 to +0.42 eV. Within 1.5 eV of the Fermi level it is lowest (0.16) at +0.70 eV."]}, "run_times": {"this_property": ["Our DFT code, r²SCAN single point with density of states (24 atoms, 192 k-points, 1,176-point k-mesh for the density of states): 4.5 min on 16 vCPUs (Intel Xeon)."]}}